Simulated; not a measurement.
{"material": "amorphous SiO₂/largely crystalline HfO₂ with an oxide layer of 50% Ta and 50% Y", "family": "dipole layers between amorphous silica and largely crystalline hafnia", "design": {"dopant": "Y", "codopant": "Ta", "share": 50}, "added_cations_1e14_per_cm2": {"Ta": 3.63, "Y": 3.63}, "method": "Learned potentials made this structure. NEP89 quenched the two films, and PET-MAD relaxed them, and then, with every mass set to 25 u, melted the middle of the stack at 5000 K, held it at 3200 K for 4.5 ps, cooled it to 1400 K in 9 ps and then to 100 K, and relaxed it. r²SCAN at 500 eV (PAW, Γ point, dipole correction) then relaxed it for up to 12 steps, towards 0.12 eV/Å. Atoms tagged 0 stayed where the potentials put them, and those tagged 2 moved as one body. The undoped stacks' and crystalline oxides' values were calculated beforehand in the DFT code, with the same PAW files. A threshold shift is the vacuum step of a blank, which is the same stack with a layer of HfO₂, less this stack's.", "check_against_measurements": "This method missed its check: for six elements, differences between mean shifts were 0.32 V off, where 0.25 was allowed and predicting no change gives 0.44. That supports a large change's direction, and not its size. The other quantities are unchecked. Measured with Y alone, in other stacks: −0.14 V for 0.1 nm of its oxide, and −0.22 V for 0.7 nm (Zheng et al., IEEE Transactions on Electron Devices, 2022).", "limits": "There is no silicon channel, gate metal or fixed charge, and the layer was put at the interface by hand. The potentials have no explicit long-range electrostatics. PET-MAD's energies favour large dipoles more than r²SCAN's do, so it probably exaggerates differences between layers. The slab's free faces can set its gap. The melt's height is fixed by an assumed volume for each oxide, which the added thickness mostly repeats.", "note": "This is one small glass. Its step scatters from glass to glass by 0.6 to 1.2 V, depending on the layer, so only the mean of many is a prediction. A state's shares are as the DFT code divides it among the atoms, and another division would give other shares.", "zero_of_the_shifts": "The blank only adds HfO₂ to HfO₂, which should shift nothing, yet its vacuum step lies 0.26 ± 0.05 V from that of the stack with no layer, for an unknown cause. So the zero of these shifts is unsure by about that much, and those from the blank were mostly more negative than the measured ones. This layer's mean shift is negative from the blank and positive from the stack with no layer, so the calculation doesn't show which way it moves a threshold.", "threshold_shift_of_all_cells_V": {"mean": -0.255, "standard_error": 0.076, "cells": 125, "mean_from_the_stack_with_no_layer": 0.014}, "r2SCAN": {"vacuum_step_hafnia_less_silica_eV": -2.312, "slab_gap_eV": 2.567, "highest_filled_state_shares": {"Si": 0.07, "O": 0.93, "Hf": 0.0, "Ta": 0.0, "Y": 0.0}, "lowest_empty_state_shares": {"Si": 0.0, "O": 0.4, "Hf": 0.58, "Ta": 0.02, "Y": 0.0}, "threshold_shift_V": 1.691, "largest_force_left_eV_per_angstrom": 0.115, "dopants": {"Ta": {"effective_coordination_number": 4.54, "oxygen_bond_angstrom": 1.91, "share_of_its_oxygens_on_Si": 0.37, "share_of_its_oxygens_on_Hf": 0.37}, "Y": {"effective_coordination_number": 5.13, "oxygen_bond_angstrom": 2.251, "share_of_its_oxygens_on_Si": 0.28, "share_of_its_oxygens_on_Hf": 0.44}}, "Si_O_Si_bridges": 42, "oxygens_on_one_Si": 11, "O_O_bonds": 0}, "structure_from_the_learned_potentials": {"cell_angstrom": [10.5, 10.5, 30.0], "elements": "Si O O Si Si O O O O Si O O O Si O Si O Si O O O O Si O Si Si Si Si O O Si O O O Si Si Si Si O O O O Si O O O Si O O O O O O O O Si O O O O O O O O O Si O Si O Si O Si O O O Hf O O Hf O Hf Hf Hf O O Hf Hf O Hf O O O Hf O Hf O O O O O Hf Hf O O Hf O Hf O O O O O O Hf Hf O O Hf O O O O O Hf O Hf O O O Hf O Hf O O O Hf Hf O O Hf O O O O O Ta O O O O O O Y Y O O Y Y Ta O O O O O Ta O O Ta", "tags": "011110101110101011011100011100110011010010000101001111111101111000100001212211212121211222211211112122212211112111122122121122222212211212112121111111111111111111111111", "positions_angstrom": [[6.169, 8.598, 8.672], [3.152, 7.508, 13.72], [9.839, 3.121, 10.049], [9.315, 9.761, 10.974], [9.118, 4.401, 14.059], [3.147, 6.063, 6.913], [1.725, 7.614, 11.528], [7.966, 6.501, 6.17], [5.64, 8.198, 10.151], [6.822, 6.014, 13.257], [2.018, 9.761, 13.134], [3.481, 0.656, 8.333], [6.639, 4.571, 12.603], [1.668, 5.991, 7.603], [6.982, 7.095, 12.119], [1.436, 3.488, 6.304], [10.468, 4.765, 14.899], [0.683, 0.148, 13.39], [7.749, 8.847, 8.864], [0.191, 7.216, 16.448], [4.998, 1.225, 10.356], [0.368, 7.84, 13.816], [9.06, 3.06, 6.65], [9.16, 4.525, 7.294], [2.323, 1.757, 8.52], [10.372, 4.166, 11.192], [5.659, 3.346, 12.961], [0.84, 7.033, 10.333], [2.502, 4.258, 5.291], [5.231, 5.897, 5.513], [9.262, 8.402, 8.501], [9.399, 4.133, 12.492], [0.892, 1.212, 9.042], [1.892, 6.64, 9.083], [6.468, 8.486, 11.505], [1.94, 2.724, 12.803], [6.396, 6.218, 6.657], [1.756, 8.121, 13.106], [6.425, 4.864, 7.594], [9.197, 1.808, 7.683], [8.253, 3.332, 14.875], [5.918, 7.503, 7.513], [6.14, 3.351, 7.017], [2.119, 2.193, 6.968], [5.834, 2.175, 8.087], [3.018, 2.805, 9.592], [3.899, 4.96, 5.94], [5.531, 9.311, 12.524], [10.445, 3.09, 5.709], [4.702, 3.563, 6.268], [3.45, 5.622, 15.512], [2.73, 2.01, 16.341], [10.472, 5.716, 10.682], [1.352, 3.789, 11.733], [4.611, 3.496, 11.717], [3.9, 2.313, 10.878], [2.916, 1.691, 11.998], [9.143, 0.528, 10.003], [7.493, 2.953, 6.135], [2.602, 3.457, 14.062], [8.15, 5.802, 14.203], [10.086, 9.206, 7.5], [10.109, 10.15, 12.285], [9.209, 6.753, 8.501], [0.376, 6.528, 6.683], [5.028, 0.92, 8.751], [10.086, 8.424, 10.15], [9.854, 1.72, 9.166], [5.696, 10.062, 8.251], [9.309, 6.097, 7.053], [1.32, 4.409, 7.664], [4.127, 6.89, 14.833], [7.268, 10.099, 22.891], [8.951, 8.666, 20.996], [2.014, 2.364, 24.657], [5.518, 3.735, 23.182], [5.482, 3.47, 20.942], [7.158, 8.385, 18.927], [3.77, 6.319, 24.284], [2.033, 8.602, 21.049], [2.018, 3.734, 23.184], [5.537, 9.996, 19.474], [9.017, 8.985, 23.184], [0.311, 5.798, 18.81], [5.521, 5.173, 24.708], [7.268, 2.083, 20.569], [0.238, 7.268, 20.548], [7.267, 7.573, 22.7], [0.27, 6.32, 24.284], [0.265, 7.572, 22.7], [9.018, 7.615, 24.657], [5.571, 8.676, 21.075], [2.041, 9.842, 19.346], [5.52, 10.424, 24.707], [2.01, 4.614, 19.315], [7.254, 3.592, 19.008], [8.862, 6.14, 20.411], [9.012, 3.447, 21.031], [2.015, 7.614, 24.659], [3.623, 3.306, 19.113], [2.017, 8.984, 23.186], [7.27, 6.32, 24.284], [3.763, 7.572, 22.701], [0.222, 3.26, 19.026], [0.268, 1.071, 24.282], [0.268, 10.098, 22.894], [0.3, 1.984, 20.627], [6.163, 6.027, 17.723], [7.265, 0.582, 19.152], [1.962, 3.425, 21.042], [0.264, 2.322, 22.698], [1.871, 4.464, 17.083], [9.305, 10.071, 17.211], [9.103, 4.504, 19.251], [7.239, 7.345, 20.67], [9.018, 10.423, 24.708], [3.762, 2.322, 22.698], [5.271, 4.561, 19.077], [0.27, 4.849, 22.895], [2.019, 10.422, 24.708], [2.055, 0.852, 20.802], [5.515, 2.365, 24.653], [1.931, 6.111, 20.765], [3.736, 7.203, 20.555], [2.021, 5.172, 24.709], [3.768, 1.071, 24.282], [9.015, 2.365, 24.653], [3.768, 4.848, 22.894], [5.516, 7.614, 24.656], [9.018, 3.736, 23.182], [5.643, 6.137, 20.473], [7.269, 1.071, 24.28], [3.767, 10.098, 22.894], [0.33, 0.656, 19.021], [3.64, 5.817, 19.0], [5.518, 8.986, 23.183], [3.761, 2.003, 20.61], [7.264, 2.324, 22.697], [5.515, 0.957, 20.916], [9.078, 9.984, 19.192], [9.019, 5.174, 24.708], [5.701, 9.741, 17.428], [7.269, 4.851, 22.892], [6.437, 1.923, 12.838], [5.002, 3.768, 17.018], [3.464, 3.69, 15.789], [7.735, 10.029, 14.394], [0.185, 10.476, 14.907], [5.607, 6.359, 14.278], [3.816, 8.596, 19.142], [4.571, 7.971, 15.98], [8.945, 4.868, 17.2], [9.431, 8.72, 15.324], [3.854, 0.062, 16.619], [1.925, 9.97, 17.297], [0.75, 1.759, 13.286], [0.498, 0.974, 16.81], [6.871, 4.49, 16.074], [0.222, 5.461, 16.672], [5.161, 3.551, 14.512], [7.538, 7.732, 16.04], [7.822, 9.375, 11.431], [4.954, 0.482, 14.825], [9.054, 0.944, 20.766], [6.18, 7.872, 17.156], [0.29, 8.633, 19.17], [3.862, 0.609, 18.961], [6.255, 0.197, 13.622]]}, "structure_after_r2SCAN": {"cell_angstrom": [10.5, 10.5, 30.0], "elements": "Si O O Si Si O O O O Si O O O Si O Si O Si O O O O Si O Si Si Si Si O O Si O O O Si Si Si Si O O O O Si O O O Si O O O O O O O O Si O O O O O O O O O Si O Si O Si O Si O O O Hf O O Hf O Hf Hf Hf O O Hf Hf O Hf O O O Hf O Hf O O O O O Hf Hf O O Hf O Hf O O O O O O Hf Hf O O Hf O O O O O Hf O Hf O O O Hf O Hf O O O Hf Hf O O Hf O O O O O Ta O O O O O O Y Y O O Y Y Ta O O O O O Ta O O Ta", "tags": "011110101110101011011100011100110011010010000101001111111101111000100001212211212121211222211211112122212211112111122122121122222212211212112121111111111111111111111111", "positions_angstrom": [[6.169, 8.598, 8.672], [3.021, 7.247, 13.766], [9.816, 3.122, 10.02], [9.295, 9.708, 10.972], [9.013, 4.217, 14.02], [3.147, 6.063, 6.913], [1.675, 7.578, 11.551], [7.966, 6.501, 6.17], [5.658, 8.142, 10.144], [6.75, 5.844, 13.248], [1.958, 9.591, 13.306], [3.481, 0.656, 8.333], [6.577, 4.394, 12.597], [1.668, 5.991, 7.603], [6.97, 6.944, 12.122], [1.436, 3.488, 6.304], [10.359, 4.494, 14.906], [0.599, -0.023, 13.47], [7.749, 8.847, 8.864], [-0.0, 6.868, 16.503], [4.982, 1.195, 10.357], [0.287, 7.648, 13.849], [9.06, 3.06, 6.65], [9.16, 4.525, 7.294], [2.323, 1.757, 8.52], [10.347, 4.124, 11.192], [5.608, 3.164, 12.988], [0.825, 7.009, 10.326], [2.502, 4.258, 5.291], [5.231, 5.897, 5.513], [9.265, 8.403, 8.49], [9.329, 4.068, 12.451], [0.892, 1.212, 9.042], [1.892, 6.64, 9.083], [6.474, 8.355, 11.519], [1.857, 2.534, 12.789], [6.396, 6.218, 6.657], [1.678, 7.959, 13.157], [6.425, 4.864, 7.594], [9.197, 1.808, 7.683], [8.134, 3.104, 14.756], [5.918, 7.503, 7.513], [6.14, 3.351, 7.017], [2.119, 2.193, 6.968], [5.834, 2.175, 8.087], [3.008, 2.799, 9.6], [3.899, 4.96, 5.94], [5.514, 9.129, 12.566], [10.445, 3.09, 5.709], [4.702, 3.563, 6.268], [3.411, 5.316, 15.551], [2.638, 1.669, 16.326], [10.499, 5.668, 10.691], [1.283, 3.666, 11.788], [4.498, 3.36, 11.816], [3.837, 2.225, 10.886], [2.804, 1.527, 11.92], [9.167, 0.519, 10.048], [7.493, 2.953, 6.135], [2.56, 3.196, 14.07], [8.058, 5.611, 14.221], [10.102, 9.21, 7.514], [10.103, 9.983, 12.301], [9.209, 6.753, 8.501], [0.376, 6.528, 6.683], [5.028, 0.92, 8.751], [10.076, 8.387, 10.139], [9.854, 1.72, 9.166], [5.696, 10.062, 8.251], [9.309, 6.097, 7.053], [1.32, 4.409, 7.664], [4.021, 6.605, 14.836], [7.108, 9.576, 22.915], [8.806, 8.18, 21.028], [1.855, 1.84, 24.68], [5.359, 3.212, 23.205], [5.332, 2.992, 20.957], [7.032, 7.963, 18.958], [3.61, 5.795, 24.308], [1.873, 8.116, 21.061], [1.858, 3.21, 23.207], [5.381, 9.55, 19.524], [8.858, 8.462, 23.208], [0.175, 5.348, 18.84], [5.361, 4.65, 24.731], [7.113, 1.627, 20.584], [0.086, 6.803, 20.559], [7.107, 7.05, 22.723], [0.11, 5.797, 24.308], [0.106, 7.049, 22.723], [8.858, 7.091, 24.681], [5.415, 8.189, 21.102], [1.9, 9.386, 19.36], [5.36, 9.9, 24.73], [1.876, 4.158, 19.33], [7.118, 3.154, 19.026], [8.702, 5.669, 20.405], [8.882, 2.97, 21.038], [1.855, 7.09, 24.683], [3.484, 2.857, 19.128], [1.858, 8.461, 23.209], [7.11, 5.796, 24.307], [3.603, 7.049, 22.724], [0.089, 2.787, 19.001], [0.108, 0.547, 24.305], [0.108, 9.574, 22.917], [0.154, 1.518, 20.644], [6.032, 5.648, 17.716], [7.106, 0.146, 19.19], [1.804, 2.945, 21.054], [0.104, 1.798, 22.721], [1.765, 4.097, 17.074], [9.185, 9.733, 17.254], [8.971, 4.039, 19.255], [7.094, 6.883, 20.684], [8.858, 9.9, 24.731], [3.602, 1.798, 22.722], [5.138, 4.115, 19.082], [0.11, 4.326, 22.918], [1.859, 9.899, 24.732], [1.913, 0.373, 20.841], [5.356, 1.842, 24.676], [1.782, 5.633, 20.79], [3.591, 6.734, 20.572], [1.861, 4.648, 24.732], [3.609, 0.548, 24.306], [8.856, 1.842, 24.677], [3.609, 4.325, 22.918], [5.356, 7.091, 24.679], [8.859, 3.212, 23.205], [5.512, 5.67, 20.478], [7.109, 0.548, 24.304], [3.608, 9.574, 22.918], [0.204, 0.193, 19.078], [3.498, 5.364, 19.026], [5.358, 8.462, 23.207], [3.61, 1.538, 20.624], [7.104, 1.801, 22.72], [5.363, 0.488, 20.964], [8.932, 9.538, 19.211], [8.86, 4.65, 24.731], [5.56, 9.357, 17.492], [7.109, 4.327, 22.915], [6.357, 1.732, 12.833], [4.906, 3.37, 17.05], [3.368, 3.371, 15.802], [7.73, 9.821, 14.398], [0.034, 10.292, 14.962], [5.484, 6.174, 14.201], [3.673, 8.135, 19.172], [4.447, 7.675, 16.002], [8.84, 4.436, 17.213], [9.332, 8.452, 15.346], [3.758, -0.313, 16.599], [1.82, 9.608, 17.319], [0.682, 1.582, 13.325], [0.422, 0.664, 16.903], [6.775, 4.106, 16.087], [0.1, 5.112, 16.698], [5.117, 3.329, 14.548], [7.425, 7.452, 16.056], [7.805, 9.285, 11.439], [4.998, 0.265, 14.928], [8.905, 0.473, 20.787], [6.062, 7.502, 17.171], [0.136, 8.173, 19.181], [3.711, 0.162, 19.002], [6.245, 0.01, 13.659]]}, "run_times": ["melt and quench of 2 cells with the learned potential PET-MAD, 64 runs (168 atoms): 2,266 to 6,217 s each on 4 vCPUs (AMD EPYC, Intel Xeon).", "r²SCAN relaxation, 128 runs (168 atoms): 132 to 744 s each on 16 vCPUs (AMD EPYC, Intel Xeon).", "HSE06 single point, 4 runs (168 atoms): 416 to 631 s each on 16 vCPUs (AMD EPYC)."]}